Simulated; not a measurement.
{"formula": "RbCuPaSe3", "space_group": "Cmcm", "property": "magnetic ordering temperature, exchange couplings and magnons", "method": {"name": "r²SCAN linear response, with a classical Monte Carlo", "program": "The DFT code and UppASD 6.0.2", "known_error": "Our tests had too few crystals with such spins to give its error."}, "notes": ["The spins are turned slightly, with all the electrons free to relax, and the energy is mapped on E = −Σ J e·e over pairs of unit vectors, so a positive J favours parallel spins.", "The response is on a k-mesh of 40 points, with 252 empty bands and a smearing of 0.05 eV.", "The Curie–Weiss temperature is much rougher than an ordering temperature, and can have the wrong sign where couplings compete.", "With the same couplings, quantum spins S would have mean-field and Curie–Weiss temperatures (S + 1)/S times as large as these classical ones.", "The remaining notes are on the crystal's structure and ground state.", "Few compounds of Pa have been made, so a missing competing phase is likelier than usual.", "A partly filled 5f shell has several states in r²SCAN, and a calculation can end in one that is up to 0.1 eV per atom above the lowest, with another gap and another ranking of the magnetic orders.", "r²SCAN puts the filled 5f levels of protactinium too high and the empty ones too low, so the real gap may be much wider than r²SCAN's.", "With spin–orbit coupling a gap in r²SCAN+rVV10 is usually too narrow, so it needn't be nearer the real one than the gap without.", "r²SCAN+rVV10 can choose the wrong magnetic order, or give one to a crystal that really has none."], "caution": "Some of these results are doubtful; see the notes after them.", "structure": {"cell": {"a": 4.157, "b": 14.846, "c": 10.775}, "sites": [["Rb", "4c", 0, 0.2565, 0.25], ["Cu", "4c", 0, 0.5337, 0.25], ["Pa", "4a", 0, 0, 0], ["Se", "4c", 0, 0.9384, 0.25], ["Se", "8f", 0, 0.3745, 0.5625]], "relaxed_in": "r²SCAN+rVV10", "starting_structure": "a calculated one from the Open Quantum Materials Database"}, "values": {"neel_temperature_K": null}, "ground_state": {"method": "r²SCAN+rVV10", "program": "dft", "energy_above_hull_meV_per_atom": 0, "magnetic_order": "antiferromagnetic"}, "notes_on_the_results": {"notes": ["Because of the f moments of Pa, none of the figures below is given as a value.", "In this calculation it is an insulator. Its spins are Pa 1.02 μB, with what they induce around them. Spin–orbit coupling is left out, and the functional describes the f moments of Pa badly, so what follows may be far from the truth.", "The chief couplings in meV, each with the first atom's number of such neighbours and how their spins lie: Pa–Pa −1.11 (2 at 4.16 Å, opposed), −0.95 (2 at 5.39 Å, opposed), +0.14 (4 at 6.80 Å, parallel), +0.02 (4 at 7.71 Å, half opposed), −0.16 (2 at 8.31 Å, parallel).", "All of one atom's couplings add up to: Pa +4.37 meV. In such a sum each counts as positive where it favours this order. The model fades them out between 7 and 14 Å, and each sum is of the faded ones, though the chief couplings are given whole. In the model, parallel spins lie 4.1 meV per spin above this order, with the structure held.", "This order isn't quite stable in the model, but cooling it in UppASD finds nothing that is lower by a thousandth of its energy.", "In a classical Monte Carlo (UppASD) it orders at 5.6 K, against 17 K in mean field. In one direction its order has next to no stiffness, since its layers or chains are hardly coupled or since couplings cancel, and a lone layer or chain of such spins never quite orders. So the Monte Carlo's figure is only an estimate: the temperature at which the order spreads across the finite sample that was simulated, or across one of its layers. Whether and where the real crystal orders would depend on its anisotropy and on quantum fluctuations, which are left out. The Curie–Weiss temperature is −15 K for these classical spins.", "Magnons, by UppASD's linear spin-wave theory without anisotropy: their band is 10 meV wide, and long waves travel at 5.0 km/s in the fastest direction. The long waves' speed in the slowest direction couldn't be settled.", "In our tests this response put near neighbours' couplings up to about 4 meV too far in favour of the order that it started from. With couplings as weak as these, that can decide whether the order is stable, and raise its temperature and its magnons' energies and speeds.", "The remaining notes are on the crystal's structure and ground state.", "The ground state's moments on protactinium are the spins alone, without the orbital moments that spin–orbit coupling brings. The real moments on protactinium, and their order, may be quite different, or they may vanish.", "The ground state's band edges weren't searched for again with spin–orbit coupling, so its gap with that may be too wide."]}, "run_times": {"this_property": ["r²SCAN single point (24 atoms, 24 k-points, spin-polarised, light settings): 30 s on 16 vCPUs (Intel Xeon).", "r²SCAN single point with exchange couplings (24 atoms, 40 k-points, spin-polarised): 13 min on 32 vCPUs (Intel Xeon).", "UppASD, classical Heisenberg Monte Carlo temperature scan with the model's ground state and spin waves (4 spins and 148 couplings per cell, supercells of some thousands of spins): 22 s on 16 vCPUs (AMD EPYC).", "Together these used 7.0 vCPU-hours."]}}